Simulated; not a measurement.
{"formula": "CuAs2O4", "space_group": "P4_2/mbc", "property": "the optical frequencies, with the atoms that move in each", "method": {"name": "lattice dynamics at Γ, starting from the crystal as relaxed in PBE+D3", "program": "our DFT code", "run_in": "PBE+D3", "as_run": ["Our DFT code calculated the vibrations at Γ by perturbation theory in PBE+D3, for the relaxed crystal, in its magnetic order and averaged over that order's domains."], "in_general": "The harmonic frequencies at the zone centre of the primitive cell are calculated in the ground state's own method and magnetic order, for a metal or an insulator. They leave out the longitudinal shift, anharmonicity and the rest of the zone, so they can't show that a crystal is stable. Against 15 or more crystals' measurements, r²SCAN's and HSE06's highest frequency was typically 2 or 3% off, more if soft. Our DFT code gives the force constants, or VASP the forces on displaced atoms, from which our own scripts take them. The scripts impose the crystal's symmetry and the acoustic sum rule, and find the modes."}, "notes": ["Our DFT code calculated the vibrations at Γ by perturbation theory in PBE+D3, for the relaxed crystal, in its magnetic order and averaged over that order's domains."], "caution": "Some of these results are doubtful; see the notes after them.", "values": {"lowest_optical_vibration_at_Γ_in_cm⁻¹": -4, "highest_vibration_at_Γ_without_the_longitudinal_shift_in_cm⁻¹": 741}, "structure": {"cell": {"a": 8.698, "c": 5.612}, "sites": [["Cu", "4d", 0, 0.5, 0.25], ["As", "8h", 0.1586, 0.2025, 0], ["O", "8g", 0.2034, 0.7034, 0.25], ["O", "8h", 0.1236, 0.4055, 0]], "relaxed_in": "PBE+D3", "starting_structure": "a measured one from the Crystallography Open Database"}, "notes_on_the_results": {"notes": ["Optical vibrations at Γ in cm⁻¹, each with the element that has the largest share of its kinetic energy: 4i (74% O), 20 (71% As), 32 (×2, 55% As), 58 (72% As), 59 (×2, 52% As), 60 (64% As), 64 (66% O), 80 (×2, 44% As), 100 (×2, 58% Cu), 103 (×2, 61% O), 104 (68% As), 125 (×2, 54% O), 125 (73% As), 126 (72% As), 127 (70% As), 150 (46% O), 157 (49% O), 164 (×2, 61% As), 174 (×2, 63% Cu), 176 (55% As), 193 (64% As), 195 (53% O), 209 (51% O), 232 (×2, 47% O), 232 (71% As), 246 (79% As), 249 (×2, 51% O), 256 (×2, 56% As), 276 (64% O), 296 (56% O), 352 (57% O), 353 (×2, 83% O), 375 (63% O), 380 (×2, 98% O), 390 (×2, 44% O), 402 (46% O), 408 (71% O), 416 (52% O), 425 (×2, 74% O), 439 (80% O), 450 (86% O), 452 (×2, 86% O), 452 (85% O), 468 (81% O), 477 (×2, 77% O), 495 (77% O), 495 (76% O), 504 (82% O), 522 (99% O), 537 (×2, 93% O), 538 (100% O), 554 (×2, 89% O), 585 (90% O), 604 (92% O), 661 (×2, 89% O), 710 (×2, 90% O), 712 (91% O), 714 (90% O), 731 (89% O), 741 (90% O). In a polar crystal these are the transverse frequencies.", "The lowest frequency is too near zero to tell whether the crystal would distort, since for such a vibration a real one under 29 cm⁻¹ can't be told from an imaginary one.", "By site, the lowest vibration's kinetic energy is 65% O1, 16% Cu and 10% As.", "With an imaginary vibration, no element's frequency in step with its copies is given, nor the root mean square of all."], "on_the_method": {"caveats": ["The lowest frequency is too near zero to tell whether the crystal would distort, since for such a vibration a real one under 29 cm⁻¹ can't be told from an imaginary one."]}}, "run_times": {"this_calculation": ["Our DFT code, PBE+D3 DFPT Γ-point phonons with their ground state (56 atoms, 36 k-points, spin-polarised): 3.5 h on 16 vCPUs (AMD EPYC)."]}}